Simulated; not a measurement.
{"material": "amorphous Mg₀.₇Si₀.₃O₁.₃ on Si", "family": "amorphous insulators on silicon, germanium and other cubic channels", "design": {"channel": "Si", "host": "Mg", "guest": "Si", "share": 0.3, "nitrogen": 0}, "what": "one cell of amorphous Mg₀.₇Si₀.₃O₁.₃", "formula": "Mg38O70Si16", "method": "Quenched from the melt with the learned potential PET-MAD, which also gave the vibrations, and relaxed with its cell in r²SCAN (our DFT code). The gap with vibrations is from one snapshot, so its difference from the gap at rest is noisy. A gap is at Γ. It passes over one filled level for every 20 anions, and up to as many empty ones that are spread over fewer than ten atoms. The optical permittivity is from r²SCAN in VASP.", "check_against_measurements": {"summary": "This method failed its check, against internal photoemission from one group on 12 channels and photoemission from seven groups on silicon. Between channels, a change in the insulator's conduction edge over the channel's valence edge was 0.68 eV off (root mean square), where 0.5 was allowed and predicting no change gives 0.70. A change of insulator was 0.69 eV off for electrons, against 0.64, and 0.87 for holes, against 0.92. Without silica, both were about twice as far off as predicting no change. Against internal photoemission, the conduction edges of insulators other than silica lay 0.5 eV too low on silicon, on average, and 0.5 eV too high on germanium. Barriers for holes were 0.7 eV too high on average, and Al₂O₃'s and HfO₂'s on silicon 0.9 to 2.3 eV too high. Nine of the alloy channels weren't compared, SiGe among them. The channel's gap, which the barrier for electrons subtracts, is unchecked, as are the density, the permittivity and the bonds.", "properties": {}}, "caveats": ["By our own rule, a cell is partly crystallised if its cations' strongest Bragg peak is over half a perfect crystal's. Glassy ones have 0.15 to 0.4 of it, and some lie between.", "The hybrid's gaps of these glasses can miss those of real films by about 2 eV either way. Silica's is 9.9 eV against a measured 8.9 (Afanas'ev and Stesmans, 2000)."], "quench_ps": 14.4, "partly_crystallised": false, "density_g_cm3": 2.704, "optical_permittivity_zz": 2.533, "gap_ev": {"r2scan": 4.114, "hse06": 5.172, "dielectric_dependent_pbe0": 7.308, "dielectric_dependent_pbe0_with_vibrations": 7.143}, "cations": {"Mg": {"anions_around": 4.5, "median_bond_angstrom": 2.023}, "Si": {"anions_around": 4.0, "median_bond_angstrom": 1.631}}, "largest_force_left_ev_angstrom": 0.02, "structure_from_learned_potential": {"lattice_angstrom": [[11.548, 0.0, 0.0], [0.0, 11.548, 0.0], [0.0, 0.0, 11.548]], "sites_fractional": [["O", 0.9815, 0.5102, 0.2456], ["O", 0.2721, 0.6431, 0.4917], ["O", 0.3931, 0.5626, 0.7251], ["O", 0.3121, 0.2165, 0.4841], ["Mg", 0.9455, 0.0931, 0.7125], ["O", 0.0147, 0.1085, 0.1571], ["Mg", 0.6612, 0.1159, 0.5801], ["O", 0.8534, 0.3499, 0.3378], ["Mg", 0.2398, 0.4836, 0.7843], ["O", 0.3933, 0.4714, 0.2855], ["O", 0.5588, 0.596, 0.2061], ["O", 0.6531, 0.9468, 0.5298], ["Mg", 0.2611, 0.9692, 0.0122], ["O", 0.3038, 0.8162, 0.7231], ["Mg", 0.7371, 0.4435, 0.8551], ["O", 0.5735, 0.5276, 0.4321], ["Mg", 0.6307, 0.7503, 0.2105], ["Mg", 0.4549, 0.1762, 0.856], ["Mg", 0.0231, 0.8358, 0.5956], ["Mg", 0.448, 0.2271, 0.6219], ["Si", 0.6821, 0.2096, 0.0311], ["Si", 0.1157, 0.5387, 0.2631], ["Mg", 0.6224, 0.4625, 0.0958], ["Mg", 0.3825, 0.9652, 0.7762], ["O", 0.9844, 0.9947, 0.5725], ["Mg", 0.6487, 0.4228, 0.5506], ["Si", 0.7632, 0.857, 0.035], ["O", 0.8535, 0.9511, 0.087], ["Mg", 0.1672, 0.5054, 0.5175], ["O", 0.1164, 0.8894, 0.0976], ["O", 0.49, 0.8357, 0.258], ["Mg", 0.2913, 0.3377, 0.3226], ["O", 0.758, 0.5969, 0.9189], ["O", 0.5501, 0.9207, 0.7374], ["Si", 0.4878, 0.4577, 0.7199], ["O", 0.7812, 0.077, 0.7013], ["Mg", 0.5218, 0.9992, 0.0655], ["Mg", 0.2138, 0.2381, 0.6257], ["O", 0.0746, 0.2038, 0.7093], ["O", 0.6829, 0.7822, 0.3686], ["O", 0.9744, 0.6244, 0.0062], ["O", 0.5983, 0.1462, 0.1259], ["Mg", 0.0626, 0.9632, 0.2406], ["Mg", 0.1555, 0.7224, 0.0717], ["O", 0.1165, 0.0471, 0.3833], ["O", 0.6341, 0.8783, 0.0822], ["O", 0.2755, 0.8323, 0.3264], ["O", 0.1682, 0.4499, 0.3578], ["O", 0.6893, 0.1197, 0.9233], ["O", 0.186, 0.7118, 0.9049], ["O", 0.4933, 0.7882, 0.5455], ["Mg", 0.3755, 0.5774, 0.1438], ["Si", 0.5315, 0.4935, 0.3036], ["O", 0.8124, 0.2236, 0.0905], ["O", 0.6037, 0.3831, 0.2515], ["O", 0.6549, 0.3369, 0.9756], ["O", 0.8965, 0.7533, 0.527], ["Si", 0.362, 0.8475, 0.211], ["O", 0.0313, 0.3142, 0.0574], ["Si", 0.4127, 0.1439, 0.4148], ["O", 0.1899, 0.1339, 0.015], ["Mg", 0.3424, 0.1688, 0.1323], ["Mg", 0.0024, 0.9841, 0.0095], ["Si", 0.1097, 0.2049, 0.1108], ["O", 0.7458, 0.1513, 0.3307], ["Si", 0.5935, 0.854, 0.6235], ["Si", 0.8154, 0.2411, 0.4149], ["O", 0.8859, 0.6264, 0.7212], ["Mg", 0.1089, 0.4664, 0.9997], ["O", 0.7845, 0.5532, 0.5165], ["O", 0.4117, 0.2554, 0.0068], ["O", 0.4159, 0.1985, 0.2851], ["O", 0.263, 0.4225, 0.9425], ["O", 0.1211, 0.6718, 0.3191], ["O", 0.9367, 0.1783, 0.4556], ["O", 0.0745, 0.4868, 0.8338], ["Si", 0.2067, 0.735, 0.4103], ["O", 0.3547, 0.9793, 0.1549], ["Mg", 0.9032, 0.495, 0.396], ["Mg", 0.9168, 0.2321, 0.9462], ["Mg", 0.5928, 0.2199, 0.2829], ["Mg", 0.0193, 0.6436, 0.8353], ["O", 0.3239, 0.142, 0.731], ["O", 0.4196, 0.0201, 0.9329], ["O", 0.789, 0.729, 0.0996], ["Mg", 0.3708, 0.6964, 0.623], ["Mg", 0.5363, 0.8866, 0.4075], ["O", 0.3253, 0.7453, 0.1233], ["Mg", 0.7234, 0.2157, 0.7787], ["O", 0.8542, 0.3234, 0.8138], ["O", 0.6273, 0.483, 0.7289], ["Mg", 0.2429, 0.9615, 0.443], ["O", 0.4804, 0.3875, 0.6001], ["O", 0.1873, 0.4025, 0.6437], ["O", 0.7409, 0.276, 0.5288], ["Mg", 0.693, 0.9875, 0.8159], ["Si", 0.9895, 0.0491, 0.4439], ["O", 0.2047, 0.2503, 0.2015], ["Mg", 0.0204, 0.3669, 0.7303], ["O", 0.9838, 0.0898, 0.8843], ["O", 0.6816, 0.7488, 0.6483], ["Si", 0.3956, 0.3859, 0.9604], ["O", 0.5704, 0.1781, 0.7215], ["O", 0.7686, 0.8502, 0.8936], ["Si", 0.8917, 0.6226, 0.5819], ["O", 0.445, 0.3687, 0.8248], ["Mg", 0.8909, 0.375, 0.1728], ["Si", 0.19, 0.8134, 0.8075], ["Si", 0.8372, 0.6089, 0.0357], ["O", 0.7951, 0.4962, 0.1065], ["Mg", 0.8011, 0.8703, 0.4439], ["O", 0.1827, 0.553, 0.1383], ["O", 0.1941, 0.9466, 0.8582], ["Mg", 0.8405, 0.0836, 0.2001], ["Mg", 0.653, 0.6652, 0.4864], ["O", 0.1512, 0.8306, 0.4942], ["O", 0.4631, 0.4854, 0.0296], ["O", 0.5364, 0.1767, 0.4707], ["Mg", 0.7529, 0.7071, 0.7931], ["O", 0.0673, 0.7869, 0.7438], ["O", 0.4, 0.0055, 0.4274], ["O", 0.9138, 0.9706, 0.3494], ["O", 0.0011, 0.5463, 0.5321], ["Mg", 0.1564, 0.1187, 0.8376]]}, "structure_after_r2scan": {"lattice_angstrom": [[11.585, -0.018, 0.173], [-0.018, 11.446, 0.196], [0.173, 0.196, 11.551]], "sites_fractional": [["O", 0.9825, 0.5107, 0.2432], ["O", 0.2716, 0.6446, 0.4883], ["O", 0.3962, 0.5633, 0.7232], ["O", 0.3106, 0.2171, 0.485], ["Mg", 0.9453, 0.0933, 0.7155], ["O", 0.017, 0.1066, 0.1591], ["Mg", 0.6617, 0.1132, 0.5815], ["O", 0.8468, 0.3519, 0.3353], ["Mg", 0.2425, 0.4827, 0.7822], ["O", 0.3917, 0.4708, 0.2899], ["O", 0.5559, 0.5967, 0.2014], ["O", 0.6548, 0.947, 0.5274], ["Mg", 0.2652, 0.9728, 0.0105], ["O", 0.2988, 0.82, 0.7133], ["Mg", 0.7401, 0.4465, 0.8501], ["O", 0.5754, 0.5283, 0.4276], ["Mg", 0.6275, 0.751, 0.2121], ["Mg", 0.4522, 0.1779, 0.8567], ["Mg", 0.0157, 0.8348, 0.6011], ["Mg", 0.45, 0.226, 0.6229], ["Si", 0.6839, 0.2095, 0.032], ["Si", 0.1156, 0.5377, 0.2617], ["Mg", 0.6209, 0.4631, 0.093], ["Mg", 0.3815, 0.9668, 0.7739], ["O", 0.9888, 0.9979, 0.5759], ["Mg", 0.6502, 0.4214, 0.5464], ["Si", 0.7621, 0.8591, 0.0344], ["O", 0.8518, 0.9505, 0.0875], ["Mg", 0.1668, 0.5043, 0.5132], ["O", 0.1209, 0.8902, 0.0993], ["O", 0.4857, 0.8344, 0.2654], ["Mg", 0.2884, 0.3333, 0.322], ["O", 0.7526, 0.5968, 0.9217], ["O", 0.5475, 0.9173, 0.7349], ["Si", 0.4908, 0.4583, 0.719], ["O", 0.7811, 0.077, 0.7019], ["Mg", 0.5252, 0.005, 0.0604], ["Mg", 0.2154, 0.2413, 0.626], ["O", 0.0737, 0.2068, 0.7077], ["O", 0.684, 0.7842, 0.3657], ["O", 0.9695, 0.6194, 0.0015], ["O", 0.5989, 0.1457, 0.1302], ["Mg", 0.0734, 0.962, 0.2452], ["Mg", 0.1654, 0.7261, 0.0718], ["O", 0.121, 0.0507, 0.3841], ["O", 0.6325, 0.8802, 0.0829], ["O", 0.2665, 0.8393, 0.3242], ["O", 0.1648, 0.4454, 0.357], ["O", 0.6859, 0.1199, 0.9255], ["O", 0.1905, 0.7111, 0.9049], ["O", 0.4998, 0.7829, 0.5462], ["Mg", 0.3787, 0.579, 0.1449], ["Si", 0.5299, 0.4927, 0.3032], ["O", 0.8135, 0.2209, 0.0883], ["O", 0.6, 0.3815, 0.2519], ["O", 0.6577, 0.339, 0.9756], ["O", 0.8976, 0.7505, 0.525], ["Si", 0.3621, 0.8504, 0.2131], ["O", 0.0322, 0.3155, 0.0562], ["Si", 0.411, 0.1418, 0.4193], ["O", 0.1894, 0.1355, 0.0115], ["Mg", 0.344, 0.1661, 0.1394], ["Mg", 0.0045, 0.9844, 0.0152], ["Si", 0.1114, 0.2057, 0.1089], ["O", 0.7463, 0.1469, 0.3337], ["Si", 0.5952, 0.8513, 0.6233], ["Si", 0.8138, 0.2386, 0.4135], ["O", 0.8842, 0.6228, 0.7214], ["Mg", 0.1097, 0.4713, 0.9985], ["O", 0.7824, 0.5518, 0.5173], ["O", 0.4121, 0.253, 0.0098], ["O", 0.4156, 0.1954, 0.2879], ["O", 0.2633, 0.4214, 0.9423], ["O", 0.1198, 0.6694, 0.32], ["O", 0.937, 0.1803, 0.4511], ["O", 0.0772, 0.4874, 0.8313], ["Si", 0.2011, 0.7353, 0.4087], ["O", 0.3569, 0.9833, 0.154], ["Mg", 0.9017, 0.4936, 0.3949], ["Mg", 0.9198, 0.2341, 0.9439], ["Mg", 0.5938, 0.217, 0.2852], ["Mg", 0.0162, 0.642, 0.8338], ["O", 0.3232, 0.1456, 0.7318], ["O", 0.4233, 0.0176, 0.929], ["O", 0.787, 0.7285, 0.098], ["Mg", 0.3682, 0.697, 0.6185], ["Mg", 0.5386, 0.8893, 0.4078], ["O", 0.3298, 0.7494, 0.1256], ["Mg", 0.7235, 0.2174, 0.7756], ["O", 0.8556, 0.3246, 0.8094], ["O", 0.6295, 0.483, 0.7256], ["Mg", 0.2387, 0.96, 0.4533], ["O", 0.4837, 0.3876, 0.6017], ["O", 0.1925, 0.4059, 0.6434], ["O", 0.7388, 0.2724, 0.5284], ["Mg", 0.6829, 0.9899, 0.8162], ["Si", 0.9926, 0.0514, 0.4446], ["O", 0.2046, 0.2492, 0.1988], ["Mg", 0.0225, 0.3726, 0.7255], ["O", 0.9849, 0.0895, 0.8863], ["O", 0.6852, 0.7482, 0.6496], ["Si", 0.3952, 0.3855, 0.9621], ["O", 0.5704, 0.1742, 0.723], ["O", 0.7668, 0.8538, 0.893], ["Si", 0.889, 0.6178, 0.5817], ["O", 0.4476, 0.3677, 0.8268], ["Mg", 0.892, 0.375, 0.1714], ["Si", 0.1895, 0.8156, 0.8067], ["Si", 0.8329, 0.6078, 0.0356], ["O", 0.7918, 0.4945, 0.1114], ["Mg", 0.8021, 0.8679, 0.4398], ["O", 0.1854, 0.5551, 0.1369], ["O", 0.1999, 0.9475, 0.8579], ["Mg", 0.8435, 0.0802, 0.2021], ["Mg", 0.6492, 0.665, 0.4869], ["O", 0.1417, 0.8256, 0.4945], ["O", 0.4611, 0.4848, 0.0291], ["O", 0.5342, 0.1734, 0.4725], ["Mg", 0.7538, 0.7114, 0.7952], ["O", 0.0639, 0.7935, 0.7511], ["O", 0.397, 0.0018, 0.4368], ["O", 0.92, 0.9708, 0.3533], ["O", 0.9972, 0.537, 0.5345], ["Mg", 0.1556, 0.1199, 0.8362]]}, "run_times": ["r²SCAN and HSE06 on the channel's crystal in our DFT code (8 atoms): 26 s on 16 vCPUs (Intel Xeon).", "melt, quench and vibrations of the glass with PET-MAD, 6 runs (124 atoms): 2,793 to 3,827 s each on 4 vCPUs (AMD EPYC).", "r²SCAN relaxation of the glass in our DFT code, 6 runs (124 atoms): 147 to 289 s each on 16 vCPUs (AMD EPYC, Intel Xeon).", "levels of the glass in our DFT code, once with HSE06 and twice with dielectric-dependent PBE0, 6 runs (124 atoms): 283 to 440 s each on 16 vCPUs (AMD EPYC, Intel Xeon).", "melt and quench of the insulator on the channel with PET-MAD, 10 runs (242 atoms): 721 to 1,336 s each on 16 vCPUs (AMD EPYC, Intel Xeon).", "r²SCAN relaxation of the stack in our DFT code, 10 runs (242 atoms): 90 to 285 s each on 16 vCPUs (AMD EPYC, Intel Xeon)."]}